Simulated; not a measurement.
{"series": "Crystals of Ga with 2 ligands bound by 1 C, 1 ligand bound by 2 O", "what_changes": "the ligands, or the crystal's form", "about": "These values are gathered from the members' own records, and the series may have further members that aren't given here. A pair of members is compared in the methods that have both. The methods disagree on it if two put it in opposite orders, each by more than any stated margin, and it's otherwise too close to tell if one is within that margin. Signs are counted likewise. A percentage is null where the mean size is within the margin. Agreement between methods doesn't show that they're right.", "quantities": [{"quantity": "the static energy of sublimation, in kJ/mol", "methods_and_checks": ["Plane-wave PAW DFT in VASP 6.6.1, at 520 eV, without spin–orbit coupling. rev-vdW-DF2 relaxed the crystal, with its cell and in its starting symmetry unless a mode at Γ proved clearly unstable, and the free molecule. r²SCAN-D4, r²SCAN+rVV10 and, in all but the dearest crystals, PBE0-D4 are single points on those structures. The compound is taken to stay this crystal and to evaporate whole: melting, other crystal forms, the loss of a ligand and decomposition weren't calculated, so a value doesn't show that it can be sublimed. In a check against measurements, rev-vdW-DF2 met our marks for enthalpies and temperatures, but missed our mark for changes between like compounds. They're mostly halides, carbonyls, cyclopentadienyls and β-diketonates, with no amide or alkoxide. Some vibrations, single points and gases' shapes were redone after its first scores. On 69 measured crystals the enthalpy's mean error was 13% in rev-vdW-DF2, 13% in r²SCAN-D4, 19% in r²SCAN+rVV10 and 11% in PBE0-D4, with biases of +8%, +3%, +17% and +3%. Part of that is the measurements', as two of one compound differ by 13% on average, in the 39 that have several. In rev-vdW-DF2 the change between 92 like pairs was off by 14 kJ/mol (81% of its mean size), with the right sign in 40 of the 53 changes of 10 kJ/mol or more. On 29, the kelvins at which a measured pressure is reached were off by 8%, 12%, 8% and 12%, in that order of methods, and the pressures by a mean 1.0, 1.6, 1.0 and 1.7 powers of ten. For the 16 metal-organics, hypothetical packings included, log10 of the calculated pressure over the measured one averaged +1.2, +1.9, +0.1 and +2.4, and 9 M(acac)3's entropies of sublimation were 12 to 20% too high, which r²SCAN+rVV10's high enthalpies offset. Hypothetical packings were off by 24% in 25 enthalpies and 15% in 6 temperatures, in rev-vdW-DF2. The worst temperature, ZrBr4's, was off by -44%."], "members": [{"member": "Ga(acac)(Me)2 (acac is CC(=O)C=C(C)[O-]; Me is [CH3-]) in P-1, hypothetical, packed as its analogue in COD 7204140", "rev-vdW-DF2": 79.0, "r²SCAN-D4": 78.7, "r²SCAN+rVV10": 85.3, "PBE0-D4": 79.0}, {"member": "Ga(CH2tBu)(acac)(Me) (CH2tBu is CC(C)(C)[CH2-]; acac is CC(=O)C=C(C)[O-]; Me is [CH3-]) in P2_1/c, hypothetical, packed as its analogue in COD 4062246", "rev-vdW-DF2": 89.6, "r²SCAN-D4": 84.2, "r²SCAN+rVV10": 93.7, "PBE0-D4": 82.2}, {"member": "Ga(hfac)(Me)2 (hfac is FC(F)(F)C(=O)C=C([O-])C(F)(F)F; Me is [CH3-]) in I4_1/a, hypothetical, packed as its analogue in COD 4320896", "note": "Free Ga(hfac)(Me)2 has 1 mode under 15 cm⁻¹ in size. Unless it's only a group's turning, such a mode swings too far in the harmonic model, and each may overstate the pressure two to four times.", "rev-vdW-DF2": 70.7, "r²SCAN-D4": 70.2, "r²SCAN+rVV10": 81.8, "PBE0-D4": 65.7}, {"member": "Ga(CH2tBu)2(acac) (CH2tBu is CC(C)(C)[CH2-]; acac is CC(=O)C=C(C)[O-]) in P-1, hypothetical, packed as its analogue in COD 4062247", "rev-vdW-DF2": 108.9, "r²SCAN-D4": 99.3, "r²SCAN+rVV10": 112.4, "PBE0-D4": 97.0}], "agreement": {"margin": 2.0, "all methods": {"on_each_member's_sign": {"agree": 4, "disagree": 0}, "on_each_pair's_order": {"agree": 6, "disagree": 0}}, "r²SCAN-D4 against rev-vdW-DF2": {"on_each_member's_sign": {"agree": 4, "disagree": 0}, "on_each_pair's_order": {"agree": 6, "disagree": 0}, "mean_difference": -3.95, "mean_absolute_difference_as_percent_of_the_mean_size": 4.5, "mean_absolute_difference_in_changes_between_members_as_percent_of_their_mean_size": 26.2}, "r²SCAN+rVV10 against rev-vdW-DF2": {"on_each_member's_sign": {"agree": 4, "disagree": 0}, "on_each_pair's_order": {"agree": 6, "disagree": 0}, "mean_difference": 6.25, "mean_absolute_difference_as_percent_of_the_mean_size": 7.2, "mean_absolute_difference_in_changes_between_members_as_percent_of_their_mean_size": 20.0}, "PBE0-D4 against rev-vdW-DF2": {"on_each_member's_sign": {"agree": 4, "disagree": 0}, "on_each_pair's_order": {"agree": 6, "disagree": 0}, "mean_difference": -6.07, "mean_absolute_difference_as_percent_of_the_mean_size": 7.0, "mean_absolute_difference_in_changes_between_members_as_percent_of_their_mean_size": 30.4}}}, {"quantity": "the temperature at which the crystal's vapour pressure is 133 Pa, in K", "methods_and_checks": ["Plane-wave PAW DFT in VASP 6.6.1, at 520 eV, without spin–orbit coupling. rev-vdW-DF2 relaxed the crystal, with its cell and in its starting symmetry unless a mode at Γ proved clearly unstable, and the free molecule. r²SCAN-D4, r²SCAN+rVV10 and, in all but the dearest crystals, PBE0-D4 are single points on those structures. The compound is taken to stay this crystal and to evaporate whole: melting, other crystal forms, the loss of a ligand and decomposition weren't calculated, so a value doesn't show that it can be sublimed. Every method shares rev-vdW-DF2's harmonic vibrations. The crystal has no thermal expansion or disorder, which overstates the entropy of sublimation and the pressure. The gas is ideal, with one conformer and any mirror image. Above its melting point the real pressure is the liquid's, which is lower. In a check against measurements, rev-vdW-DF2 met our marks for enthalpies and temperatures, but missed our mark for changes between like compounds. They're mostly halides, carbonyls, cyclopentadienyls and β-diketonates, with no amide or alkoxide. Some vibrations, single points and gases' shapes were redone after its first scores. On 69 measured crystals the enthalpy's mean error was 13% in rev-vdW-DF2, 13% in r²SCAN-D4, 19% in r²SCAN+rVV10 and 11% in PBE0-D4, with biases of +8%, +3%, +17% and +3%. Part of that is the measurements', as two of one compound differ by 13% on average, in the 39 that have several. In rev-vdW-DF2 the change between 92 like pairs was off by 14 kJ/mol (81% of its mean size), with the right sign in 40 of the 53 changes of 10 kJ/mol or more. On 29, the kelvins at which a measured pressure is reached were off by 8%, 12%, 8% and 12%, in that order of methods, and the pressures by a mean 1.0, 1.6, 1.0 and 1.7 powers of ten. For the 16 metal-organics, hypothetical packings included, log10 of the calculated pressure over the measured one averaged +1.2, +1.9, +0.1 and +2.4, and 9 M(acac)3's entropies of sublimation were 12 to 20% too high, which r²SCAN+rVV10's high enthalpies offset. Hypothetical packings were off by 24% in 25 enthalpies and 15% in 6 temperatures, in rev-vdW-DF2. The worst temperature, ZrBr4's, was off by -44%."], "members": [{"member": "Ga(acac)(Me)2 (acac is CC(=O)C=C(C)[O-]; Me is [CH3-]) in P-1, hypothetical, packed as its analogue in COD 7204140", "rev-vdW-DF2": 273.0, "r²SCAN-D4": 272.0, "r²SCAN+rVV10": 297.0, "PBE0-D4": 273.0}, {"member": "Ga(hfac)(Me)2 (hfac is FC(F)(F)C(=O)C=C([O-])C(F)(F)F; Me is [CH3-]) in I4_1/a, hypothetical, packed as its analogue in COD 4320896", "note": "Free Ga(hfac)(Me)2 has 1 mode under 15 cm⁻¹ in size. Unless it's only a group's turning, such a mode swings too far in the harmonic model, and each may overstate the pressure two to four times.", "rev-vdW-DF2": 238.0, "r²SCAN-D4": 236.0, "r²SCAN+rVV10": 278.0, "PBE0-D4": 220.0}], "agreement": {"margin": 5.0, "all methods": {"on_each_member's_sign": {"agree": 2, "disagree": 0}, "on_each_pair's_order": {"agree": 1, "disagree": 0}}, "r²SCAN-D4 against rev-vdW-DF2": {"on_each_member's_sign": {"agree": 2, "disagree": 0}, "on_each_pair's_order": {"agree": 1, "disagree": 0}, "mean_difference": -1.5, "mean_absolute_difference_as_percent_of_the_mean_size": 0.6, "mean_absolute_difference_in_changes_between_members_as_percent_of_their_mean_size": 2.9}, "r²SCAN+rVV10 against rev-vdW-DF2": {"on_each_member's_sign": {"agree": 2, "disagree": 0}, "on_each_pair's_order": {"agree": 1, "disagree": 0}, "mean_difference": 32.0, "mean_absolute_difference_as_percent_of_the_mean_size": 12.5, "mean_absolute_difference_in_changes_between_members_as_percent_of_their_mean_size": 45.7}, "PBE0-D4 against rev-vdW-DF2": {"on_each_member's_sign": {"agree": 2, "disagree": 0}, "on_each_pair's_order": {"agree": 1, "disagree": 0}, "mean_difference": -9.0, "mean_absolute_difference_as_percent_of_the_mean_size": 3.5, "mean_absolute_difference_in_changes_between_members_as_percent_of_their_mean_size": 51.4}}}]}